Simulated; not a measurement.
{"formula": "BaCu2Ge2O7", "space_group": "Pnma", "property": "surface energy and band edges", "of": {"face": "(0 1 1)", "termination": "half a plane of O, with half a plane of O at 0.16 Å and Ge at 1.05 Å beneath it as cut"}, "method": {"name": "r²SCAN on a slab, with HSE06 for the band edges that are marked so", "program": "dft", "known_error": "Magnets with a gap are untested, and on ten faces of other crystals ionisation energies were on average 0.8 eV too low in r²SCAN and 0.4 eV off in HSE06, and up to 1.7 and 1.1 too low."}, "notes": ["The slab was started in the crystal's magnetic order, and no other was tried at the face.", "The band edges are the crystal's own, and leave out the face's states in the gap.", "The moments are sizes, for each element's outermost atoms, however deep those lie. Each is within a sphere whose radius is about 0.4 of its atom's shortest bond, so a change in that bond at the face changes the value by that alone.", "The cut isn't flat, but goes round some atoms.", "The cut breaks 11.2 Ba–O (2.89 to 3.31 Å) and 7.5 Cu–O (1.91 to 1.95 Å) bonds per nm², for the two new faces together.", "The slab's atoms weren't shaken in DFT, so any distortion that orders the orbitals at the face may have been missed. In our tests with a U on six faces whose ions have a choice of orbitals, shaking lowered two surface energies, by 12 and 23%.", "The slab is bare and stoichiometric. A learned potential (PET-OMat) chose its cut and starting positions, from which r²SCAN relaxed it, with its middle held. A reconstruction may have been missed.", "The remaining notes are on the crystal's structure and ground state.", "r²SCAN can choose the wrong magnetic order, or give one to a crystal that really has none."], "caution": "The crystal's structure or ground state is in some doubt; see the notes after the results.", "structure": {"cell": {"a": 7.059, "b": 13.359, "c": 7.07}, "sites": [["Ba", "4c", 0.0198, 0.25, 0.0494], ["Cu", "8d", 0.2178, 0.5047, 0.7946], ["Ge", "8d", 0.0093, 0.1301, 0.5252], ["O", "4c", 0.3978, 0.25, 0.9984], ["O", "8d", 0.0791, 0.1164, 0.7596], ["O", "8d", 0.1779, 0.5469, 0.533], ["O", "8d", 0.1872, 0.1348, 0.3528]], "relaxed_in": "r²SCAN", "starting_structure": "a measured one from the Crystallography Open Database", "slab": {"atoms": 144, "thickness_A": 18.7, "surface_cell": {"a": 7.06, "b": 15.11, "gamma": 90.0}}}, "values": {"surface_energy_J_per_m2": 0.9, "ionisation_energy_eV": 6.38, "electron_affinity_eV": 4.68, "ionisation_energy_hse06_eV": 7.53, "electron_affinity_hse06_eV": 3.42, "gap_at_face_eV": 1.06, "empty_surface_states_below_conduction_bottom_eV": 0.64, "tensile_surface_stress_averaged_over_directions_N_per_m": 0.4, "outer_atoms_move_out_from_slab_middle_A": {"O": -0.42}, "moment_within_spheres_of_topmost_atoms_μB": {"Cu": 0.57}, "their_moment_within_spheres_in_the_crystal_μB": {"Cu": 0.63}}, "ground_state": {"method": "r²SCAN", "program": "dft", "energy_above_hull_meV_per_atom": 1, "magnetic_order": "antiferromagnetic"}, "notes_on_the_results": {"notes": ["The remaining notes are on the crystal's structure and ground state.", "Without a U, the gap in r²SCAN of a compound with moments on an open d shell can be several times too narrow."]}, "run_times": {"this_property": ["The learned potential PET-OMat, first guess at the structure, which DFT may not use (48 atoms): 8 s on 4 vCPUs (AMD EPYC).", "The learned potential PET-OMat, screening and relaxations of candidate slabs, 4 runs: from 2.4 min (at most 96 atoms, 1 face) to 11 min (at most 200 atoms, 7 faces) on 16 vCPUs (AMD EPYC), summing to 21 min.", "r²SCAN relaxation in a fixed cell, 6 runs (6 k-points, spin-polarised, cell with vacuum): from 2.3 min (96 atoms, 7 steps) to 6.9 min (144 atoms, 6 steps) on 16 vCPUs, summing to 22 min.", "r²SCAN single point, 12 runs (spin-polarised): from 22 s (48 atoms, 24 k-points) to 4.0 min (144 atoms, 6 k-points, cell with vacuum) on 16 vCPUs, summing to 17 min.", "r²SCAN single point with band energies, 4 runs (spin-polarised): from 27 s (48 atoms, 18 k-points, bands at 1 k-point) to 9.2 min (144 atoms, 6 k-points, bands at 14 k-points, cell with vacuum) on 16 vCPUs (Intel Xeon), summing to 27 min.", "HSE06 single point with band energies (48 atoms, 8 k-points, bands at 3 k-points, spin-polarised): 56 s on 32 vCPUs (Intel Xeon).", "HSE06 single point, 3 runs (96 atoms, 2 k-points, spin-polarised, cell with vacuum): 3.2 to 5.7 min each on 16 vCPUs, summing to 12 min.", "Together these used 27 vCPU-hours.", "These runs were for 3 cuts of its faces together."]}}